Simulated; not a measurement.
{"formula": "AgAlSeS", "space_group": "Cc", "property": "point defect", "of": {"defect": "F on Se's site"}, "method": {"name": "r²SCAN supercell at one k-point, searched from several starting structures in PBEsol, corrected for its size, and set against HSE06's band edges", "program": "VASP 6.6.1, with our DFT code for the band edges and the permittivity, and pydefect 0.10.1 for the correction", "known_error": "Twenty donors' levels were 0.15 eV from measured ones on average, but the seven deeper than 0.1 eV were 0.4 off and the worst 1.4; formation energies were 0.5 eV off for Schottky and Frenkel pairs, nearly all in halides, and a like calculation of neutral oxygen vacancies was 0.8 eV off."}, "notes": ["Charges from +1 to −3 were calculated, in a supercell of 48 atoms whose images lie 10.7 Å apart. There, at one mean-value k-point, away from Γ, VASP relaxed 20 defect structures with PBEsol, and then, with r²SCAN, the best at each charge that the defect held. A relaxation stops, often at its first step in the second functional, once it is predicted to gain under 4 meV more in the first or 8 meV in the second, and that gain is counted. One that runs out of steps may have up to 50 meV left. The size correction (after Kumagai and Oba) uses a static permittivity of 7.8 to 8.3 by axis.", "F₂ is taken as no richer than at 1000 K and 1 bar, and all else is at 0 K.", "The remaining notes are on the crystal's structure and ground state.", "r²SCAN puts Cu's and Ag's filled d levels too high, so such a compound's gap is typically 0.6 to 1.1 eV too narrow, and can close."], "caution": "Some of these results are doubtful; see the notes after them.", "structure": {"cell": {"a": 8.291, "b": 8.303, "c": 6.677, "beta": 127.36}, "sites": [["Ag", "4a", 0, 0.1414, 0], ["Al", "4a", 0.016, 0.3799, 0.5011], ["Se", "4a", 0.1545, 0.1399, 0.747], ["S", "4a", 0.1173, 0.4013, 0.2543]], "relaxed_in": "r²SCAN", "starting_structure": "a calculated one, made by putting other elements into a structure from the Materials Project or the Crystallography Open Database and relaxing it with the learned potential PET-OMat"}, "values": {"host_band_gap_eV": 2.68, "stable_charges": [1, -1], "transition_levels": [{"charges": "+1/-1", "above_valence_band_eV": 1.94, "below_conduction_band_eV": 0.75}], "formation_energy_with_fermi_level_at_valence_band_top_eV": {"+1": 0.34, "-1": 4.21}, "formation_energy_with_fermi_level_in_mid_gap_eV": 1.68, "growth_for_these_energies": {"favours_the_defect": "most", "chemical_potentials_from_elements_at_0_K_eV": {"F": -4.67, "Se": -0.74}, "in_equilibrium_with": ["elemental Ag", "solid AgAlS₂ from the Materials Project", "solid AgAlSe₂ from the Materials Project", "solid AlF₃ from the Materials Project", "solid Al₂S₃ from the Materials Project"]}}, "ground_state": {"method": "r²SCAN", "program": "our DFT code", "energy_above_hull_meV_per_atom": 4, "magnetic_order": "none"}, "notes_on_the_results": {"notes": ["Aligned by the mean electrostatic potential, HSE06's valence-band top lies 0.47 eV below r²SCAN's, and its conduction-band bottom 0.11 eV above r²SCAN's, whose gap is 2.10 eV with the supercell's settings. Unless it is said below, a deep level stays put while those edges move, so its depth changes by that edge's shift.", "The level (+1/−1) takes more than one electron at once (negative U), and there the charge 0 lies 0.19 eV higher with its electron self-trapped (and its self-interaction taken out).", "At a charge of +1, it has 2 Al at 1.86 Å, where Se had 2 Al at 2.39 Å and 2 Ag at 2.68 Å (of which 2 Ag are now 3.72 to 3.88 Å away), and lies 0.9 Å off the site. At a charge of −1, it has 2 Al at 1.75 to 1.99 Å, where Se had 2 Al at 2.39 Å and 2 Ag at 2.68 Å (of which 2 Ag are now 3.01 to 3.17 Å away), and lies 1.5 Å off the site, and 2 Ag atoms have moved 0.9 to 1.0 Å towards the defect's site.", "These energies put the crystal 4 meV per atom above its competing phases of other formulas, which is within the functional's error, so it is taken as level with them, which narrows the chemical potentials' range or fixes them.", "The following capture's numbers are only for information, and aren't settled, since one of its two states is never stable. At a charge of 0 the defect can capture a hole from the valence-band top, which frees 2.12 eV. The atoms then move, by 14.8 amu^½ Å in mass-weighted distance, and give 1.22 eV to phonons, so the emission peaks at 0.91 eV. Of that relaxation, 0.08 eV is the correction for the cell's size, mostly for the ions' polarisation beyond it. The motion and its forces are only those within the cell. By the forces that set off that motion, the phonons' mean energy is 21 meV, and so the Huang–Rhys factor is 58. That makes the band 0.38 eV wide at half its height in the cold, and 0.61 eV at 300 K. The two states' parabolas cross 0.17 eV up, which is the classical barrier to capture without light. Any error in HSE06's gap passes into these energies. This capture is at the level (+1/0), 2.12 eV above the valence-band top and 0.56 eV below the conduction-band bottom. That isn't among the levels above, since the state at a charge of 0 misses being stable by 0.19 eV where it comes nearest. In that state the electron traps itself. 32% of its orbital is on one Ag, with 16% on one Se and 11% on one Al nearby. The Ag's 2 bonds to S, of 2.50 Å, lengthen by between 0.16 and 0.21 Å, and its bond to Se, of 2.58 Å, lengthens by 0.52 Å. The Ag moves 1.20 Å relative to those neighbours. Of the atoms that hold it, one Ag and one Se close from 4.29 to 3.44 Å.", "At a charge of −3 at least one starting structure didn't settle, or rearranged the whole cell, and is left out.", "With the Fermi level at the valence-band top, the formation energy is 2.46 eV at a charge of 0 and 11.25 eV at −3. By these runs those charges are never stable, and in a larger cell the defect may not keep −3.", "Only the nearest neighbours are listed, so longer bonds may be left out. HSE06 often makes so wide a gap too narrow, by a few tenths of an eV or, in the widest, by over 2 eV, so levels may lie further from one edge or both than is given, and one just inside the true gap may be missed. The edges' error also passes into the formation energies of charged states, and of those with a shallow or localised carrier."]}, "run_times": {"this_property": ["Our DFT code, r²SCAN single point (8 atoms, 60 k-points): 10 s on 4 vCPUs (AMD EPYC).", "Our DFT code, HSE06 single point with band energies (8 atoms, 60 k-points, bands at 3 k-points): 54 s on 16 vCPUs (AMD EPYC).", "Our DFT code, r²SCAN single point with band energies (8 atoms, 5×5×5 k-mesh, bands at 4 k-points): 14 s on 4 vCPUs (AMD EPYC).", "Our DFT code, r²SCAN DFPT Γ-point phonons, permittivity and Born charges with their ground state (8 atoms, 80 k-points, further k-points of its own for the field's response): 42 s on 16 vCPUs (AMD EPYC).", "pydefect, finite-size charge corrections, 28 runs: 2 to 5 s each on 4 vCPUs (AMD EPYC), summing to 76 s.", "Its runs, timed or not, include those on the perfect crystal, and any on an element, but not those behind its hull of competing phases."]}}